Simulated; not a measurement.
{"series": "On fluorinated bixbyite In₂O₃(111), with 3.4 F per nm², SiL₄ hands one L to one In atom, and leaves with one of the surface's halogen atoms", "what_changes": "the ligand L", "about": "These values are gathered from the members' own records, and the series may have further members that aren't given here. A pair of members is compared in the methods that have both. The methods disagree on it if two put it in opposite orders, each by more than any stated margin, and it's otherwise too close to tell if one is within that margin. Signs are counted likewise. A percentage is null where the mean size is within the margin. Agreement between methods doesn't show that they're right.", "quantities": [{"quantity": "the barrier from the lowest earlier minimum on the surface to the saddle, in eV", "methods_and_checks": ["A model of a step in thermal atomic layer etching. Materials and reagents are varied systematically, so this pair needn't be a known or workable etch. A star marks what is bound to the surface. Each gas is the one written molecule, though some would condense or form dimers, as those of Al and Ga do strongly. Plane-wave PAW DFT on slabs in the DFT code, with no zero-point terms. A learned potential proposed the structures, r²SCAN+rVV10 converged them, and any other method is a single point on those. This sort missed our check against the temperatures at which chlorosilanes begin to exchange Cl for F on fluoride powders, which tests only an order. Over 14 cases, the path's highest point over the free reagent in r²SCAN+rVV10 put 16 of 22 like pairs (73%) in the measured order, where the mark was 75% and chance gives 50%. No other reagent or sort of surface was tested. Si(CH₃)₄, which doesn't react, lay above SiCl₄ on 5 of the 5 fluorides that have both values, where the mark was 5 of 6. No single step's measured barrier was found. RPBE has no dispersion term, so can put a state that dispersion binds, as it does a large adsorbed molecule, far too high. The methods' agreement is therefore also counted without it. A search with twice the effort and another seed led DFT to a highest saddle or a product over 0.1 eV lower in 8 of 28 repeated cases (by up to 1.19 eV), and to another sort of outcome in 3. On bare oxides alone, it found a lower one in 4 of 7. "], "members": [{"member": "Br", "note": "F* + SiBr₄ → Br* + SiFBr₃. Si goes to a bridging F of the same In atom. No path was converged up to one of its minima, so a higher saddle may lie there. Its own record lists a doubt. It counts from the gas bound at another site.", "HSE06-D3(BJ)": 1.18, "rev-vdW-DF2": 1.04, "RPBE": 1.08, "ωB97M-V": 1.11}, {"member": "CH₃", "note": "F* + Si(CH₃)₄ → CH₃* + SiF(CH₃)₃. Si goes to a bridging F of the same In atom. Its own record lists a doubt. It counts from the gas bound at another site.", "r²SCAN+rVV10": 1.95, "HSE06-D3(BJ)": 1.96, "rev-vdW-DF2": 1.79, "RPBE": 2.08, "ωB97M-V": 1.89}, {"member": "Cl", "note": "No reliable value was found."}]}, {"quantity": "the largest rise on the whole way from the reactants to the products, any desorption included, in eV", "methods_and_checks": ["A model of a step in thermal atomic layer etching. Materials and reagents are varied systematically, so this pair needn't be a known or workable etch. A star marks what is bound to the surface. Each gas is the one written molecule, though some would condense or form dimers, as those of Al and Ga do strongly. Plane-wave PAW DFT on slabs in the DFT code, with no zero-point terms. A learned potential proposed the structures, r²SCAN+rVV10 converged them, and any other method is a single point on those. This sort missed our check against the temperatures at which chlorosilanes begin to exchange Cl for F on fluoride powders, which tests only an order. Over 14 cases, the path's highest point over the free reagent in r²SCAN+rVV10 put 16 of 22 like pairs (73%) in the measured order, where the mark was 75% and chance gives 50%. No other reagent or sort of surface was tested. Si(CH₃)₄, which doesn't react, lay above SiCl₄ on 5 of the 5 fluorides that have both values, where the mark was 5 of 6. No single step's measured barrier was found. RPBE has no dispersion term, so can put a state that dispersion binds, as it does a large adsorbed molecule, far too high. The methods' agreement is therefore also counted without it. A search with twice the effort and another seed led DFT to a highest saddle or a product over 0.1 eV lower in 8 of 28 repeated cases (by up to 1.19 eV), and to another sort of outcome in 3. On bare oxides alone, it found a lower one in 4 of 7. "], "members": [{"member": "Br", "note": "F* + SiBr₄ → Br* + SiFBr₃. Si goes to a bridging F of the same In atom. No path was converged up to one of its minima, so a higher saddle may lie there. Its own record lists a doubt. It counts from the gas bound at another site.", "HSE06-D3(BJ)": 1.18, "rev-vdW-DF2": 1.04, "RPBE": 1.66, "ωB97M-V": 1.11}, {"member": "CH₃", "note": "F* + Si(CH₃)₄ → CH₃* + SiF(CH₃)₃. Si goes to a bridging F of the same In atom. Its own record lists a doubt. It counts from the gas bound at another site.", "r²SCAN+rVV10": 1.95, "HSE06-D3(BJ)": 1.96, "rev-vdW-DF2": 1.79, "RPBE": 2.4, "ωB97M-V": 1.89}, {"member": "Cl", "note": "No reliable value was found."}]}, {"quantity": "the saddle's energy from the gas, in eV", "methods_and_checks": ["A model of a step in thermal atomic layer etching. Materials and reagents are varied systematically, so this pair needn't be a known or workable etch. A star marks what is bound to the surface. Each gas is the one written molecule, though some would condense or form dimers, as those of Al and Ga do strongly. Plane-wave PAW DFT on slabs in the DFT code, with no zero-point terms. A learned potential proposed the structures, r²SCAN+rVV10 converged them, and any other method is a single point on those. This sort missed our check against the temperatures at which chlorosilanes begin to exchange Cl for F on fluoride powders, which tests only an order. Over 14 cases, the path's highest point over the free reagent in r²SCAN+rVV10 put 16 of 22 like pairs (73%) in the measured order, where the mark was 75% and chance gives 50%. No other reagent or sort of surface was tested. Si(CH₃)₄, which doesn't react, lay above SiCl₄ on 5 of the 5 fluorides that have both values, where the mark was 5 of 6. No single step's measured barrier was found. RPBE has no dispersion term, so can put a state that dispersion binds, as it does a large adsorbed molecule, far too high. The methods' agreement is therefore also counted without it. A search with twice the effort and another seed led DFT to a highest saddle or a product over 0.1 eV lower in 8 of 28 repeated cases (by up to 1.19 eV), and to another sort of outcome in 3. On bare oxides alone, it found a lower one in 4 of 7. "], "members": [{"member": "Br", "note": "F* + SiBr₄ → Br* + SiFBr₃. Si goes to a bridging F of the same In atom. No path was converged up to one of its minima, so a higher saddle may lie there. Its own record lists a doubt.", "r²SCAN+rVV10": 0.15, "HSE06-D3(BJ)": -0.04, "rev-vdW-DF2": 0.35, "RPBE": 1.66, "ωB97M-V": 0.11}, {"member": "CH₃", "note": "F* + Si(CH₃)₄ → CH₃* + SiF(CH₃)₃. Si goes to a bridging F of the same In atom. Its own record lists a doubt.", "r²SCAN+rVV10": 1.25, "HSE06-D3(BJ)": 1.18, "rev-vdW-DF2": 1.28, "RPBE": 2.4, "ωB97M-V": 1.19}, {"member": "Cl", "note": "F* + SiCl₄ → Cl* + SiFCl₃. Si goes to a bridging F of the same In atom. Its own record lists a doubt.", "r²SCAN+rVV10": 0.26, "HSE06-D3(BJ)": 0.13, "rev-vdW-DF2": 0.47, "RPBE": 1.68, "ωB97M-V": 0.23}], "agreement": {"margin": 0.03, "all methods but RPBE": {"on_each_member's_sign": {"agree": 2, "disagree": 1}, "on_each_pair's_order": {"agree": 3, "disagree": 0}}, "all methods": {"on_each_member's_sign": {"agree": 2, "disagree": 1}, "on_each_pair's_order": {"agree": 2, "disagree": 0, "too_close_to_tell": 1}}, "HSE06-D3(BJ) against r²SCAN+rVV10": {"on_each_member's_sign": {"agree": 2, "disagree": 1}, "on_each_pair's_order": {"agree": 3, "disagree": 0}, "mean_difference": -0.13, "mean_absolute_difference_as_percent_of_the_mean_size": 23.5, "mean_absolute_difference_in_changes_between_members_as_percent_of_their_mean_size": 10.9}, "rev-vdW-DF2 against r²SCAN+rVV10": {"on_each_member's_sign": {"agree": 3, "disagree": 0}, "on_each_pair's_order": {"agree": 3, "disagree": 0}, "mean_difference": 0.147, "mean_absolute_difference_as_percent_of_the_mean_size": 26.5, "mean_absolute_difference_in_changes_between_members_as_percent_of_their_mean_size": 16.4}, "ωB97M-V against r²SCAN+rVV10": {"on_each_member's_sign": {"agree": 3, "disagree": 0}, "on_each_pair's_order": {"agree": 3, "disagree": 0}, "mean_difference": -0.0433, "mean_absolute_difference_as_percent_of_the_mean_size": 7.8, "mean_absolute_difference_in_changes_between_members_as_percent_of_their_mean_size": 2.7}, "RPBE against r²SCAN+rVV10": {"on_each_member's_sign": {"agree": 3, "disagree": 0}, "on_each_pair's_order": {"agree": 2, "disagree": 0, "too_close_to_tell": 1}, "mean_difference": 1.36, "mean_absolute_difference_as_percent_of_the_mean_size": 245.8, "mean_absolute_difference_in_changes_between_members_as_percent_of_their_mean_size": 32.7}}}, {"quantity": "the adsorption energy, in eV", "methods_and_checks": ["A model of a step in thermal atomic layer etching. Materials and reagents are varied systematically, so this pair needn't be a known or workable etch. A star marks what is bound to the surface. Each gas is the one written molecule, though some would condense or form dimers, as those of Al and Ga do strongly. Plane-wave PAW DFT on slabs in the DFT code, with no zero-point terms. A learned potential proposed the structures, r²SCAN+rVV10 converged them, and any other method is a single point on those. This sort missed our check against the temperatures at which chlorosilanes begin to exchange Cl for F on fluoride powders, which tests only an order. Over 14 cases, the path's highest point over the free reagent in r²SCAN+rVV10 put 16 of 22 like pairs (73%) in the measured order, where the mark was 75% and chance gives 50%. No other reagent or sort of surface was tested. Si(CH₃)₄, which doesn't react, lay above SiCl₄ on 5 of the 5 fluorides that have both values, where the mark was 5 of 6. No single step's measured barrier was found. RPBE has no dispersion term, so can put a state that dispersion binds, as it does a large adsorbed molecule, far too high. The methods' agreement is therefore also counted without it. A search with twice the effort and another seed led DFT to a highest saddle or a product over 0.1 eV lower in 8 of 28 repeated cases (by up to 1.19 eV), and to another sort of outcome in 3. On bare oxides alone, it found a lower one in 4 of 7. "], "members": [{"member": "Br", "note": "F* + SiBr₄ → Br* + SiFBr₃. The gas is bound as an adduct, by its Si to the surface's F. Its own record lists a doubt.", "HSE06-D3(BJ)": -1.22, "rev-vdW-DF2": -0.7, "RPBE": 0.57, "ωB97M-V": -1.0}, {"member": "CH₃", "note": "F* + Si(CH₃)₄ → CH₃* + SiF(CH₃)₃. Its own record lists a doubt.", "r²SCAN+rVV10": -0.7, "HSE06-D3(BJ)": -0.78, "rev-vdW-DF2": -0.51, "RPBE": 0.32, "ωB97M-V": -0.71}, {"member": "Cl", "note": "No reliable value was found."}]}, {"quantity": "the reaction energy, in eV", "methods_and_checks": ["A model of a step in thermal atomic layer etching. Materials and reagents are varied systematically, so this pair needn't be a known or workable etch. A star marks what is bound to the surface. Each gas is the one written molecule, though some would condense or form dimers, as those of Al and Ga do strongly. Plane-wave PAW DFT on slabs in the DFT code, with no zero-point terms. A learned potential proposed the structures, r²SCAN+rVV10 converged them, and any other method is a single point on those. This sort missed our check against the temperatures at which chlorosilanes begin to exchange Cl for F on fluoride powders, which tests only an order. Over 14 cases, the path's highest point over the free reagent in r²SCAN+rVV10 put 16 of 22 like pairs (73%) in the measured order, where the mark was 75% and chance gives 50%. No other reagent or sort of surface was tested. Si(CH₃)₄, which doesn't react, lay above SiCl₄ on 5 of the 5 fluorides that have both values, where the mark was 5 of 6. No single step's measured barrier was found. RPBE has no dispersion term, so can put a state that dispersion binds, as it does a large adsorbed molecule, far too high. The methods' agreement is therefore also counted without it. A search with twice the effort and another seed led DFT to a highest saddle or a product over 0.1 eV lower in 8 of 28 repeated cases (by up to 1.19 eV), and to another sort of outcome in 3. On bare oxides alone, it found a lower one in 4 of 7. "], "members": [{"member": "Br", "note": "F* + SiBr₄ → Br* + SiFBr₃. Its own record lists a doubt. ", "r²SCAN+rVV10": -1.12, "HSE06-D3(BJ)": -1.22, "rev-vdW-DF2": -1.02, "RPBE": -0.77, "ωB97M-V": -1.14}, {"member": "CH₃", "note": "F* + Si(CH₃)₄ → CH₃* + SiF(CH₃)₃. Its own record lists a doubt.", "r²SCAN+rVV10": 0.39, "HSE06-D3(BJ)": 0.29, "rev-vdW-DF2": 0.3, "RPBE": 0.45, "ωB97M-V": 0.34}, {"member": "Cl", "note": "F* + SiCl₄ → Cl* + SiFCl₃. Its own record lists a doubt. ", "r²SCAN+rVV10": -0.93, "rev-vdW-DF2": -0.84, "RPBE": -0.64, "ωB97M-V": -0.95}]}]}